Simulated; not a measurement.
{"film": "amorphous In–Ga–Zn oxide (In:Ga:Zn = 3:1:1)", "defect": "one F in place of an O", "series": "F atoms in place of O in amorphous In–Ga–Zn oxide (In:Ga:Zn = 3:1:1), from site to site", "method": "Plane-wave PAW DFT in our DFT code, at the one k-point (¼, ¼, ¼) and at the film's own fixed lattice. r²SCAN found the structures, with the middle of a smooth cutoff at 330 eV in the searches and then at 540 eV. HSE06, DD-PBE0 and HISS are single points at those structures, at 510 eV. DD-PBE0 has 1/ε∞ = 0.26 of exact exchange, by the film's calculated ε∞, and HISS is a double range-separated hybrid. An even number of electrons was relaxed without spin, and then tested for a lower magnetic state in r²SCAN, but not in the hybrids. \"HSE06, relaxed\" is no single point, but has each structure converged again in HSE06. At each charge DFT relaxed starting structures about the site. Where a first round of those gave a form of the wanted sort, with an even number of electrons, a learned potential proposed more. The lowest form of that sort was taken, which needn't be the lowest in the cell. Where hops were searched, it then settled, step by step, into any lower minimum that it reaches with its charge kept, either over less than 0.2 eV or, if that minimum is no hop away, by a way no higher than its lowest hop. The film wasn't annealed about it. At +1 it's the ion F⁻ at the chosen O's site, or within 2.5 Å of it. At −1, r²SCAN searched for a form that traps two further electrons on metals, of which one lies within 4.2 Å of that site or of the ion. Where there is none, or the level (+1/−1) lies over the conduction edge, it's a shallow donor as far as this search shows, and any such trap is at most metastable. Its starts had the ion at or beside its site, so that form and level are for an ion that has had no time to diffuse away. Parting into a neutral vacancy and a distant ion is often lower, and is estimated apart, where both were calculated. That adds the vacancy's formation energy to that of the added ion that is its cell's lowest in r²SCAN, with no interaction or barrier. Charge 0 wasn't searched, since all three traps of one electron that we tested gave it to the band in a larger cell. A formation energy has the Fermi level at the same method's conduction edge, counts F from ½F₂ and O from ½O₂ at rest, and has Kumagai and Oba's correction for a charge's images. A level (q/q′) is the Fermi level at which those charges' lowest forms tie. Unless they say otherwise, levels are counted from the same method's conduction edge in the perfect cell, with its atoms at rest, so a positive one is in the band. The valence edge is that cell's highest filled level, and a level under it means that the holes would rather be in the band. Two charges' forms may lie at different places, and what is calculated from both then includes the energy of that move. The edges are from a 2×2×2 mesh through Γ. Electrons that spread over more than a quarter of the atoms are the band's, and give no value. Atoms' charges and spins, lengths and harmonic wavenumbers are r²SCAN's, the last with all but the defect's own atoms held. A free energy adds the ideal gases, those atoms' modes and an O₂'s spin states, less the chosen O's three modes for each O of the film that those atoms include or replace, and no other change in the film's vibrations or edges. To see whether the glass itself had relaxed, each of r²SCAN's forms was undone and relaxed, which can miss a gain. A form one hop away wasn't, and may include one. It's the end of a hop that was recorded, and others may end lower. In, Ga and Zn count as bonded to O, F or N within 2.65, 2.35 and 2.5 Å, and to Cl within 0.35 more. Two anions are bonded within 2.1 Å, or 2.3 with Cl. A metal's count of O leaves out an added O₂. Its bond to O is broken or made if it passes that length by 0.15 Å on both sides. Coordinates are in Å from the middle of the defect's anions, or from the O that has most of a lone hole, as are a form's distances to the chosen site and to other forms. The film's change leaves out any atom that is added or taken out, with its bonds.", "film's_making": "The film is modelled by 8 cubic, periodic and stoichiometric cells of 168 atoms, with no surface and no hydrogen of their own. A learned potential cooled each from a melt, at 10 K/ps from 1,900 to 700 K, at no pressure. r²SCAN relaxed the cells to zero pressure, though a cube keeps a shear stress of about 1 GPa, and aged them: it put a vacancy (neutral, and +2) or a proton at each O, or a hydride beside each metal atom, relaxed, undid that and relaxed again, and kept any form that was over 0.04 eV lower with no O–O or metal–metal bond. A wider search can still find lower ones. A sputtered or ALD film isn't made so, and its structure may differ.", "known_errors": "At 30 sites of ten such defects in three compositions, r²SCAN's search was repeated with up to twice the starts and other random shakes. Of their 55 forms, 51 kept their energy within 0.05 eV. The other four differed by 0.3 to 0.5 eV (20 to 35% of r²SCAN's mean gap), two each way, so a search can miss a lower form. The two that fell were among the five traps beside F or Cl, so the level (+1/−1) may well be too high, there by 0.15 eV. In cells four times as large, relaxed again in r²SCAN at the lower cutoff and with no new search, 55 formation energies moved by 0.13 eV, and 39 levels by 0.12 (root mean squares; both about 9% of that gap). Those of charged added O, of two holes and of two trapped electrons moved by up to 0.5. At the same structures, 16 r²SCAN levels differed in VASP by 0.04 eV, and 47 formation energies by 0.08 (root mean squares; 3 and 6% of that gap). From each method's conduction edge, 27 two-electron levels of added O, and of N, F or Cl in an O's place, lay on average 0.60 eV higher in r²SCAN than in the RPA with G₀W₀'s edge, and 0.42 higher in HSE06 (20 and 14% of G₀W₀'s gap). DD-PBE0's and HISS's differed from the RPA's by 2 and 4% of it (root mean squares).", "lab_check": "No energy or level of this defect in an amorphous film was compared with a measurement, so those and their trends with composition are unchecked. In crystals, the enthalpies of making ZnF₂ and GaF₃ from their metals' oxides and F₂, with O₂ given off, were compared with measured ones, at 298 K and with r²SCAN's harmonic modes. HSE06's were 2.5% off (0.05 eV for each F; a root mean square), within our bar of 0.2 eV, r²SCAN's and DD-PBE0's 3%, and HISS's 6%. In crystalline In₂O₃ and ZnO, r²SCAN's search found no form that traps further electrons. That agrees with measured films of In₂O₃ and (Mg,Zn)O, in which F is a shallow donor, though most of their F gives no carrier. HSE06's gap of amorphous InGaZnO₄ is 21% under measured ones, and DD-PBE0's and HISS's are 8 to 9% over.", "cell": {"atoms": "In42 Ga14 Zn14 O98", "side_Å": 13.04, "film's_density_g/cm³": 6.27}, "site": "cell 6, site 71 (In2GaZn), an O that was chosen at random, apart from its cell's others", "that_O_in_the_perfect_film": {"its_metals_(and_how_many_O_each_has)": "Ga at 1.86 Å (4 O), Zn at 2.06 Å (5 O), In at 2.34 Å (6 O), In at 2.48 Å (5 O)", "Bader_charge_e": -1.3, "electron's_potential_energy_over_the_mean_at_O_eV": 0.23, "atoms_within_3.5_Å_of_it_xyz": "O 0.00 0.00 0.00; Ga -1.59 0.39 -0.89; Zn 0.68 -1.70 -0.95; In -1.37 -1.06 1.57; In 1.90 1.56 0.30; O -0.93 -2.56 0.13; O 1.04 1.37 2.14; O -1.27 -0.06 -2.63; O 1.69 -0.54 -2.36; O -2.97 -0.26 0.12; O 0.92 2.54 -1.29; O 0.46 -1.87 2.41; O -2.04 2.11 -1.39; In 0.47 1.16 -3.02; O -1.89 0.61 2.69; In 1.97 -0.43 2.78"}, "cell's_gap_eV": {"r²SCAN": 1.22, "HSE06": 2.29, "DD-PBE0": 3.08, "HISS": 3.23, "HSE06, relaxed": 2.36}, "calculated_static_permittivity_in_the_correction": 13.9, "charges": [{"charge": "+1", "starting_structures": "26", "it_is": "a fluoride ion", "its_anions": [{"atom": "F", "its_metals_(and_how_many_O_each_has)": "Zn at 2.05 Å (4 O), In at 2.39 Å (5 O), In at 2.50 Å (5 O)", "Bader_charge_e": -0.81}], "from_the_chosen_site_Å": 0.41, "film's_change": {"furthest_move": "Ga by 1.06 Å", "move_over_0.5_Å": "2 Ga and 2 O", "bonds_broken": "1 Ga–O", "bonds_made": "1 Ga–O"}, "atoms_within_3.5_Å_xyz": "F 0.00 0.00 0.00; Zn 0.27 -1.66 -1.17; In 1.64 1.71 0.23; In -1.79 -0.99 1.44; O 0.65 1.55 2.00; O -1.32 -2.41 -0.05; O 1.36 -0.45 -2.47; O 0.07 -1.83 2.24; O -1.49 -0.20 -2.48; O 0.50 2.58 -1.31; In 1.48 -0.29 2.65; O 2.93 -0.37 1.17; In 0.07 1.20 -2.95; O -3.23 0.06 0.25; Ga -2.89 0.40 -1.52; O 1.54 -2.96 -0.23", "its_own_atoms'_wavenumbers_cm⁻¹": [339, 202, 163], "formation_energy_eV": {"r²SCAN": -1.82, "HSE06": -1.7, "DD-PBE0": -1.38, "HISS": -1.51, "HSE06, relaxed": -1.65}, "of_which_the_images'_correction_in_r²SCAN_eV": 0.11, "to_add_for_a_free_energy_eV": {"against": "1 bar of F₂ and 0.2 bar of O₂"}}, {"charge": "−1", "starting_structures": "44, of which 32 shared their charge with a band, or had no bond to hold it", "it_is": "a fluoride ion, with two electrons trapped near it", "its_anions": [{"atom": "F", "its_metals_(and_how_many_O_each_has)": "Zn at 2.01 Å (5 O), In at 2.32 Å (5 O)", "Bader_charge_e": -0.81}], "trapped_electrons": {"of_the_highest_filled_level": "Ga with 3 O has 18% (and gains 0.54 e), In with 4 O has 17% (and gains 0.58 e)", "closest_of_those_metals": "Ga–In at 2.62 Å, against 3.32 in the perfect film"}, "from_the_chosen_site_Å": 0.81, "film's_change": {"furthest_move": "O by 1.92 Å", "move_over_0.5_Å": "7 O and 1 Ga", "bonds_broken": "1 In–O and 1 Ga–O", "bonds_made": "1 In–O, 2 Ga–O and 1 Zn–O"}, "atoms_within_3.5_Å_xyz": "F 0.00 0.00 0.00; Zn -0.13 -1.52 -1.31; In 1.50 1.77 0.12; O 0.32 1.69 1.81; In 1.10 -0.21 2.42; O -1.62 -0.07 -2.21; O -0.29 -1.80 2.13; In -2.18 -1.02 1.44; O 1.08 -0.34 -2.63; O -1.69 -2.31 -0.13; O 2.70 -0.22 1.07; Ga -2.51 1.13 -1.12; O 0.43 2.66 -1.44; O 1.19 -2.84 -0.35; In -0.22 1.33 -3.09; O -3.37 0.34 0.35", "its_own_atoms'_wavenumbers_cm⁻¹": [395, 196, 156], "trapped_electrons'_Kohn–Sham_level_from_the_conduction_edge_eV": {"r²SCAN": -0.42, "HSE06": -1.04, "DD-PBE0": -1.77, "HISS": -1.62, "HSE06, relaxed": -1.14}, "formation_energy_eV": {"r²SCAN": 0.91, "HSE06": 0.7, "DD-PBE0": 0.36, "HISS": 0.4, "HSE06, relaxed": 0.65}, "of_which_the_images'_correction_in_r²SCAN_eV": 0.04, "to_add_for_a_free_energy_eV": {"against": "1 bar of F₂ and 0.2 bar of O₂"}}], "between_the_charges'_forms_in_r²SCAN_Å": {"+1 and −1": 0.4}, "levels_from_the_conduction_edge_eV": {"(+1/−1)": {"r²SCAN": 1.36, "HSE06": 1.2, "DD-PBE0": 0.87, "HISS": 0.95, "HSE06, relaxed": 1.15}}, "stablest_of_these_charges_at_the_conduction_edge,_before_any_hop": {"r²SCAN": "+1", "HSE06": "+1", "DD-PBE0": "+1", "HISS": "+1", "HSE06, relaxed": "+1"}, "those_methods_agree_on_it": true, "formation_energy_of_this_site's_bare_vacancy,_before_any_settling_elsewhere,_by_charge_eV": {"+2": {"r²SCAN": 1.61, "HSE06": 1.62, "DD-PBE0": 2.31, "HISS": 2.46, "HSE06, relaxed": 1.71}}, "energy_of_filling_it_from_½F₂,_with_electrons_at_the_conduction_edge_eV": {"from charge +2 to +1": {"r²SCAN": -3.42, "HSE06": -3.32, "DD-PBE0": -3.69, "HISS": -3.96, "HSE06, relaxed": -3.36}}, "repeats": [{"method": "r²SCAN in VASP 6.6.1, with its usual PAW potentials (In_d, Ga_d, Zn, O and F), at 600 eV and at the same k-point and structures. Where a filled level lies within 0.5 eV of the conduction edge, the lower of a singlet and a triplet is taken. A charged cell's PBEsol start warns of BRMIX, as it begins from neutral atoms. The gases, the alignment, the gap and the edge are VASP's own, the last two from a run at Γ alone.", "cell's_gap_eV": 1.2, "formation_energy_by_charge_eV": {"+1": -1.69, "−1": 0.95}, "level_(+1/−1)_from_the_conduction_edge_eV": 1.32}], "notes": ["At charge −1, in r²SCAN, the highest filled level lies within 0.55 eV of the conduction edge, so in a larger cell the band may take its electrons.", "In r²SCAN, HSE06, DD-PBE0, HISS and relaxed HSE06 it's a shallow donor here, unless the ion can leave its site behind, and this form at −1 is at most metastable."], "note_on_the_runs": "A run of rough relaxations has up to four, with the time of all and the steps of the longest.", "run_times": ["rough r²SCAN relaxations of a search, in our DFT code, 35 runs (168 atoms): 113 to 2,697 s each on 4 vCPUs (AMD EPYC, Intel Xeon).", "relaxations with a learned potential, and not DFT (168 atoms): 7 s on one shared H100.", "r²SCAN relaxation and single point, in our DFT code, 5 runs (168 atoms): 189 to 383 s each on 8 vCPUs (AMD EPYC, Intel Xeon).", "single points in HSE06, DD-PBE0, HISS, with the search for lower states, in our DFT code, 2 runs (168 atoms): 47 to 63 s each on one H100.", "HSE06 relaxation and single point, in our DFT code, 2 runs (168 atoms): 23 to 24 s each on one H100.", "r²SCAN force constants by finite differences, in our DFT code, 3 runs (168 atoms): 192 to 327 s each on 8 vCPUs (AMD EPYC, Intel Xeon).", "the molecule F₂ in each method, with its modes, in our DFT code (2 atoms): 148 s on 8 vCPUs (AMD EPYC).", "the molecule O₂ in each method, in our DFT code (2 atoms): 46 s on one H200.", "rough r²SCAN relaxations of a search, in our DFT code (168 atoms): 49 s on 8 vCPUs (AMD EPYC).", "single points in HSE06, DD-PBE0, HISS, with the search for lower states, in our DFT code (168 atoms): 42 s on one H200.", "HSE06 relaxation and single point, in our DFT code (168 atoms): 29 s on one H200.", "single points in r²SCAN, HSE06, DD-PBE0, HISS, with the search for lower states, in our DFT code (168 atoms): 120 s on one H200.", "single points in HSE06, with the search for lower states, in our DFT code (168 atoms): 41 s on one H200."]}